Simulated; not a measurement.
{"formula": "NbPtGa", "space_group": "P-6m2", "property": "optical response and colour of a metal", "method": {"name": "r²SCAN", "program": "dft", "known_error": "In our tests on 21 metals, its reflectance near 633 nm missed the measured one by 4 percentage points in the median, but by 19 to 28 in copper, TiN and AuAl₂, and in an earlier test by 38 in VN."}, "notes": ["The spectrum is that of independent particles, without local fields or spin–orbit coupling. The free electrons' damping isn't calculated, but taken as 0.1 eV. The transitions between bands are smeared by 0.1 eV, and their lifetimes, which would smooth peaks and dips, are left out.", "A reflectance is a flat surface's at normal incidence, and the colour is that of its mirror reflection in daylight. They and ε are means over polarisations. The film is free-standing and has that mean ε, and the sunlight is AM1.5G. The sphere is far smaller than the wavelength, and a value for a range is a mean over photon energy. The dip is the lowest clear local minimum from 390 to 750 nm, and its place is only rough.", "The lowest plasmon is taken as the first energy at which ε₁ rises through zero with an ε₂ under 2, or under 5 if that zero is sharp. The strongest peak of energy loss can lie far higher. Over 8 eV ε₁ often grazes zero, so the plasmon can be many eV wide, and another zero could have counted. Its energy hasn't been tested against measurement."], "structure": {"cell": {"a": 4.379, "c": 2.844}, "sites": [["Nb", "1a", 0, 0, 0], ["Pt", "1d", "1/3", "2/3", 0.5], ["Ga", "1f", "2/3", "1/3", 0.5]], "relaxed_in": "r²SCAN", "starting_structure": "a calculated one from the Alexandria database"}, "values": {"unscreened_plasma_energy_of_free_electrons_eV": 3.1, "polarisation_of_plasmon_and_onset": "none, as they are those of the mean ε", "lowest_plasmon_eV": 14.07, "interband_onset_eV": null, "reflectance_percent": {"450 nm": 58, "550 nm": 55, "633 nm": 53, "650 nm": 53}, "permittivity_at_633_nm": {"ε1": 7.1, "ε2": 22}, "dip_in_reflectance": {"wavelength_nm": 610, "reflectance_percent": 52}, "interband_ε2": {"0.5 eV": 63, "0.75 eV": 58, "1 eV": 33, "1.25 eV": 35, "1.5 eV": 36, "2 eV": 22, "3 eV": 16, "5 eV": 17}, "colour_CIELAB": {"L*": 79, "a*": -2, "b*": -3, "C*": 4}, "sunlight_absorbed_by_an_opaque_piece_percent": 42, "daylight_through_a_10_nm_film_percent": 17, "width_of_hyperbolic_range_eV": 0.0, "absorption_of_a_small_sphere_in_water_um2_per_um3": {"400 to 700 nm": 11, "700 to 1350 nm": 3.7}, "mean_interband_ε2_from_800_to_2500_nm": 44}, "ground_state": {"method": "r²SCAN", "program": "dft", "energy_above_hull_meV_per_atom": 87, "magnetic_order": "none"}, "notes_on_the_results": {"notes": ["The free electrons' plasma energy is 3.10 eV (3.1 across c and 3.2 along c). The mean ε₁ first rises through zero at 0.37 eV, but with an ε₂ of 74 that is too damped to count as a plasmon. The lowest zero that is sharp, or has little loss, is the plasmon at 14.07 eV.", "Up to 8 eV, the mean ε₂ of the transitions between bands has local peaks of 28 at 2.4 eV and 20 at 5.3 eV. It is already over 1 at 0.3 eV, the lowest energy that is looked at, so no onset is given. A clear window, in which it stays under 1 just above the plasmon, is looked for only where the plasmon lies under 5 eV.", "At 633 nm, by axis, ε is 12 + 23i across c and −2.6 + 18i along c. Depending on the polarisation, it reflects 51% across c and 55% along c, a contrast of 4 points.", "Between 0.5 and 5 eV, a small sphere of it in water absorbs with its most prominent peak at 3.24 eV, where its cross-section for each volume is 30 μm² per μm³ and ε is −0.93 + 9.3i. The sphere's plasmon needs ε₁ near −3.5 and a small ε₂.", "From 4.00 eV to 4.70 eV, ε₁ is negative for one polarisation and positive for another, and that is the widest of several such stretches. But to count as hyperbolic it has to be larger in size than ε₂ in both, and no such range is 0.05 eV wide. Within that stretch it comes nearest at 4.52 eV, where ε is 4.7 + 15i across c and −2.9 + 12i along c.", "The remaining notes are on the crystal's structure and ground state.", "The crystal lies 87 meV per atom above another structure of this formula, one from Alexandria in space group F-43m."]}, "run_times": {"this_property": ["r²SCAN single point with independent-particle optics (3 atoms, 1,500 k-points, 49 bands, k·p interpolation between the k-points): 29 s on 4 vCPUs (Intel Xeon)."]}}